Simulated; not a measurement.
{"formula": "K2CrO4", "space_group": "Pnma", "property": "the phonon spectrum, its stability, and the vibrational entropy and zero-point energy", "method": {"name": "harmonic phonons, starting from the crystal as relaxed in r²SCAN", "program": "dft", "settings": {"functional": "PBEsol"}, "run_in": "PBEsol", "as_run": ["The crystal was first relaxed again in that method, from 16.52 to 16.47 Å³ per atom.", "The LO–TO splitting is from Born charges and ε∞ found by perturbation theory with PBEsol."], "by_quantity": ["highest phonon at Γ without LO–TO splitting: PBEsol, harmonic, on the crystal relaxed again in that"], "in_general": "Force constants come from frozen waves, after relaxing the crystal again if the functional is another, and the LO–TO splitting from Born charges. Anharmonicity is left out, so a structure that heat keeps stable can have imaginary modes. Soft modes depend strongly on the cell, and therefore on the functional. Nine in ten simple crystals' entropies lie within 6% of measured ones (76 tests; CRC Handbook; Robie and Hemingway, 1995). The DFT code gives the forces and Born charges. Our own scripts find the force constants and frequencies at the calculated wavevectors. phonopy interpolates between them, and the scripts sum over its modes."}, "caution": "Some of these results are doubtful; see the notes after them.", "values": {"has_no_imaginary_phonon_by_PBEsol": false, "lowest_optical_phonon_at_Γ_(negative_if_imaginary)_by_PBEsol_in_cm⁻¹": -17, "highest_phonon_at_Γ_without_the_LO_shift_by_PBEsol_in_cm⁻¹": 959, "lowest_phonon_among_the_waves_that_double_the_cell_(negative_if_imaginary)_by_PBEsol_in_cm⁻¹": -19, "most_imaginary_phonon_(negative_or_0_if_there_is_none)_by_PBEsol_in_cm⁻¹": -19, "top_of_the_phonon_spectrum_by_PBEsol_in_cm⁻¹": 977, "mean_phonon_frequency_by_PBEsol_in_cm⁻¹": null, "ratio_of_the_lowest_phonon_gap's_upper_edge_to_its_lower_(1_if_there_is_no_gap)_by_PBEsol": null, "zero-point_energy_by_PBEsol_in_meV_per_atom": null, "vibrational_entropy_at_298_K_by_PBEsol_in_J/(K·mol_of_atoms)": null, "harmonic_heat_capacity_at_298_K_by_PBEsol_in_J/(K·mol_of_atoms)": null}, "structure": {"cell": {"a": 7.632, "b": 5.857, "c": 10.349}, "sites": [["K", "4c", 0.0125, 0.25, 0.1978], ["K", "4c", 0.3363, 0.25, 0.9157], ["Cr", "4c", 0.2713, 0.25, 0.5782], ["O", "4c", 0.1996, 0.25, 0.4282], ["O", "4c", 0.4856, 0.25, 0.581], ["O", "8d", 0.1962, 0.0214, 0.6513]], "relaxed_in": "r²SCAN", "starting_structure": "a measured one from the Crystallography Open Database"}, "notes_on_the_results": {"notes": ["Harmonic phonons with PBEsol, by frozen waves at 8 distinct wavevectors, interpolated by phonopy from a superlattice that is at least 11 Å across. The crystal was first relaxed again in that method, from 16.52 to 16.47 Å³ per atom. The calculation is without spin, as the crystal had no moments in r²SCAN. The LO–TO splitting is from Born charges and ε∞ found by perturbation theory with PBEsol.", "Structure in PBEsol: {\"group\": \"Pnma\", \"cell\": {\"a\": 7.615, \"b\": 5.851, \"c\": 10.351}, \"sites\": [[\"K\", \"4c\", 0.0111, 0.25, 0.1981], [\"K\", \"4c\", 0.3355, 0.25, 0.9189], [\"Cr\", \"4c\", 0.2724, 0.25, 0.5779], [\"O\", \"4c\", 0.1992, 0.25, 0.4278], [\"O\", \"4c\", 0.4875, 0.25, 0.5793], [\"O\", \"8d\", 0.1978, 0.0206, 0.6514]]} Neighbours: K1 has 9 O at 2.71 to 3.17 Å. K2 has 10 O at 2.65 to 3.25 Å [1 more O at 3.70 Å]. Cr has 4 O (3 at 1.64 and 1 at 1.65 Å) [CrO₄ tetrahedron]. O1 has 1 Cr at 1.65 Å and 5 K at 2.71 to 3.19 Å. O2 has 1 Cr at 1.64 Å and 4 K (1 at 2.65, 1 at 2.88 and 2 at 3.17 Å). O3 has 1 Cr at 1.64 Å and 5 K at 2.73 to 3.25 Å. The shortest K–Cr distance is 3.33 Å and K–K 3.80 Å.", "Stability: there are imaginary modes at 2 of the 8 wavevectors that were calculated. The lowest mode is 19i cm⁻¹ at q = (0, 0, 1/2). It has 48% of its kinetic energy on O, 33% on K and 18% on Cr, and moves the atoms mostly along b. O moves furthest. So the crystal would distort at 0 K, unless zero-point motion prevents it. Heat can make such a structure stable, which harmonic phonons can't show. Here q is in the reciprocal axes of the conventional cell.", "At Γ the optical modes are at 17i, 30, 31, 45, 49, 54, 55, 62, 63, 67, 77, 81, 81, 84, 88, 88, 92, 94, 99, 101, 106, 106, 107, 107, 108, 108, 114, 115, 115, 115, 123, 130, 131, 132, 136, 136, 138, 141, 148, 152, 156, 158, 163, 170, 172, 340, 342, 346, 346, 348, 350, 351, 357, 383, 385, 387, 388, 389, 389, 390, 395, 400, 402, 403, 405, 892, 894, 894, 896, 902, 909, 909, 909, 911, 911, 915, 921, 936, 938, 950 and 959 cm⁻¹. That is without the field of a longitudinal wave, with which the highest is 977 cm⁻¹. No mode elsewhere is higher.", "On the zone's boundary, where a wave doubles the cell, the lowest mode at each point is 19i cm⁻¹ at q = (0, 0, 1/2), 8 cm⁻¹ at q = (1/2, 0, 0), 15 cm⁻¹ at q = (0, 1/2, 1/2), 28 cm⁻¹ at q = (0, 1/2, 0), 36 cm⁻¹ at q = (1/2, 0, 1/2), 45 cm⁻¹ at q = (1/2, 1/2, 1/2) and 57 cm⁻¹ at q = (1/2, 1/2, 0).", "The following don't count as values, since they need every mode to be real. With every imaginary mode, which is 0.2% of all, taken as a real one of the same size, the sums over the zone give a mean frequency of 323 cm⁻¹, a zero-point energy of 60.1 meV per atom, and at 298 K an entropy of 29.2 and a heat capacity of 19.6 J/(K·mol of atoms). The lowest gap in the spectrum runs from 209 to 340 cm⁻¹.", "Dispersion: every mode's frequency in cm⁻¹ along three lines from Γ, in the reciprocal axes of the conventional cell, up to the wave that doubles the primitive cell. A point with * is interpolated. At ζ = 0 the modes have the field of a long wave along that line. A mode with * that lies below the lowest calculated one may be the interpolation's own error.", "Along (ζ, 0, 0), ζ = 0: 17i, 0 (×3), 30, 31, 45, 49, 54, 55, 62, 63, 67, 77, 81, 81, 84, 88, 88, 92, 94, 99, 101, 106, 106, 107 (×2), 108, 111, 114, 115, 115, 115, 123, 130, 131, 132, 136, 136, 138, 146, 148, 152, 156, 158, 170, 172, 209, 340, 342, 346, 346, 348, 350, 351, 357, 383, 385, 388, 388, 389, 389, 390, 395, 402, 402, 403, 405, 892, 894, 896, 896, 902, 908, 909, 909, 911, 911, 915, 936, 938, 950, 959, 977; ζ = 5/24*: 19i, 18, 22, 38, 39, 41 (×2), 51, 56, 61, 63, 66, 67, 74, 76, 82, 85, 87, 90, 94, 95, 101, 101, 104, 105, 105, 108, 109, 110, 113, 114, 116, 118, 123, 130, 131, 132, 133, 135, 136, 142, 150, 151, 158, 158, 168, 175, 205, 340, 343, 345, 346, 349, 350, 350, 357, 383, 384, 386, 386, 390, 391, 392, 395, 400 (×2), 401, 404, 892, 894, 896, 896, 902, 908, 909, 909, 909, 911, 918, 933, 943, 952, 957, 975; ζ = 1/4*: 19i, 21, 26, 38, 41, 44, 48, 52, 57, 63, 63, 67, 68, 73, 75, 82, 84, 87, 91, 94, 95, 101, 101, 104, 105 (×2), 109, 109, 109, 112, 114, 118, 119, 123, 129, 129, 133, 134, 135, 135, 141, 149, 152, 158 (×2), 168, 177, 203, 341, 343, 345, 346, 349, 350, 351, 357, 383, 384, 385, 386, 390, 392, 392, 395, 400, 400, 401, 403, 892, 894, 896, 896, 902, 907, 909, 909, 909, 911, 919, 933, 945, 954, 957, 974; ζ = 1/2: 8 (×2), 45 (×2), 46 (×2), 56 (×2), 62 (×2), 67 (×2), 76 (×2), 78 (×2), 85 (×2), 93 (×2), 98 (×2), 104 (×2), 104 (×2), 108 (×2), 110 (×2), 111 (×2), 126 (×2), 126 (×2), 134 (×2), 138 (×2), 143 (×2), 157 (×2), 161 (×2), 188 (×2), 342 (×2), 347 (×2), 347 (×2), 355 (×2), 383 (×2), 385 (×2), 393 (×2), 395 (×2), 396 (×2), 401 (×2), 893 (×2), 896 (×2), 904 (×2), 909 (×2), 910 (×2), 926 (×2), 952 (×2), 966 (×2).", "Along (0, ζ, 0), ζ = 0: 17i, 0 (×3), 30, 31, 49, 49, 54, 55, 62, 63, 67, 77, 81, 81, 84, 88, 88, 92, 94, 99, 106, 106, 107 (×2), 108 (×2), 114, 115, 115, 115, 118, 123, 130, 132, 136, 136, 138, 141, 148, 152, 156, 158, 163, 170, 172, 182, 340, 342, 346, 346, 348, 350, 351, 357, 383, 386, 388, 388, 389, 389, 390, 395, 400, 402, 403, 405, 892, 894, 894, 896, 902, 908, 909, 911, 911, 915, 921, 936, 938, 950, 959, 966; ζ = 1/4*: 13i, 25, 30, 37, 47, 53, 55, 59, 62, 64, 67, 73, 78, 80, 84, 86, 88, 89, 91, 93, 96, 98, 101, 102, 103, 106, 108, 109, 110, 111 (×2), 112, 123, 125, 128, 130, 138, 140, 143, 146, 147, 151, 156, 157, 162, 168, 171, 173, 342, 343, 344, 348, 348, 349, 350, 355, 381, 385, 386, 386, 388, 392, 392, 396, 399, 401, 403, 404, 893, 894, 894, 895, 902, 907, 908, 910, 917, 922, 924, 932, 939, 943, 960, 966; ζ = 1/2: 28 (×2), 37 (×2), 63 (×2), 67 (×2), 70 (×2), 74 (×2), 81 (×2), 84 (×2), 88 (×2), 89 (×2), 97 (×2), 102 (×2), 107 (×2), 111 (×2), 114 (×2), 117 (×2), 120 (×2), 126 (×2), 144 (×2), 146 (×2), 151 (×2), 153 (×2), 159 (×2), 171 (×2), 342 (×2), 345 (×2), 350 (×2), 352 (×2), 381 (×2), 385 (×2), 390 (×2), 395 (×2), 400 (×2), 403 (×2), 894 (×2), 895 (×2), 904 (×2), 908 (×2), 926 (×2), 926 (×2), 939 (×2), 964 (×2).", "Along (0, 0, ζ), ζ = 0: 17i, 0 (×3), 30, 31, 45, 49, 55, 58, 62, 63, 67, 77, 81, 81, 84, 88, 92, 94, 99, 100, 101, 106, 107 (×2), 108 (×3), 114, 115, 115, 115, 123, 130, 131, 132, 136, 138, 141, 145, 148, 156, 158, 163, 169, 170, 196, 340, 342, 346, 346, 348, 350, 351, 357, 383, 385, 388, 389, 389, 389, 390, 395, 400, 402, 403, 405, 892, 894, 896, 896, 902, 908, 909, 909, 911, 915, 921, 936, 937, 950, 959, 961; ζ = 1/4*: 18i, 15i, 19, 31, 36, 44, 48, 52, 56, 58, 60, 61, 66, 73, 73, 86, 87, 88, 90, 94, 100, 100, 101, 103, 105, 106, 106, 108, 108, 109, 112, 114, 117, 125, 125, 130, 133, 135, 138, 143, 145, 150, 156, 158, 167, 169, 172, 192, 340, 342, 346, 346, 348, 350, 352, 356, 383, 385, 387, 388, 390 (×2), 391, 395, 400, 401, 403, 405, 892, 894, 896, 896, 903, 909, 909, 909, 911, 911, 924, 932, 941, 948, 959, 961; ζ = 5/12*: 19i, 18i, 30, 36, 51, 51, 54, 56, 56, 58, 59, 63, 64, 66, 70, 77, 89, 91, 92, 95, 97, 99, 101, 102, 102, 103, 107, 108, 108, 109 (×2), 111, 119, 121, 127, 129, 134, 135, 140, 142, 148, 150, 156, 158, 168, 168, 179, 186, 341, 342, 347, 347, 347, 349, 353, 355, 384, 384, 387, 387, 390 (×2), 392, 394, 400, 401, 404, 404, 893, 894, 896, 896, 905, 908, 909, 909, 910, 910, 927, 930, 943, 946, 960, 960; ζ = 1/2: 19i (×2), 33 (×2), 53 (×2), 56 (×2), 58 (×2), 60 (×2), 64 (×2), 73 (×2), 90 (×2), 94 (×2), 97 (×2), 102 (×2), 103 (×2), 107 (×2), 108 (×2), 110 (×2), 120 (×2), 128 (×2), 134 (×2), 141 (×2), 149 (×2), 157 (×2), 168 (×2), 183 (×2), 341 (×2), 347 (×2), 348 (×2), 354 (×2), 384 (×2), 387 (×2), 390 (×2), 393 (×2), 400 (×2), 404 (×2), 894 (×2), 896 (×2), 906 (×2), 909 (×2), 910 (×2), 928 (×2), 945 (×2), 960 (×2)."], "on_the_method": {"caveats": ["Stability: there are imaginary modes at 2 of the 8 wavevectors that were calculated.", "The following don't count as values, since they need every mode to be real. With every imaginary mode, which is 0.2% of all, taken as a real one of the same size, the sums over the zone give a mean frequency of 323 cm⁻¹, a zero-point energy of 60.1 meV per atom, and at 298 K an entropy of 29.2 and a heat capacity of 19.6 J/(K·mol of atoms).", "Dispersion: every mode's frequency in cm⁻¹ along three lines from Γ, in the reciprocal axes of the conventional cell, up to the wave that doubles the primitive cell. A point with * is interpolated. At ζ = 0 the modes have the field of a long wave along that line. A mode with * that lies below the lowest calculated one may be the interpolation's own error."]}}, "run_times": {"this_calculation": ["PBEsol single point, 3 runs (28 atoms): from 8 s (24 k-points) to 17 s (64 k-points) on 4 vCPUs (Intel Xeon), summing to 41 s.", "PBEsol single point, 109 runs: from 14 s (28 atoms, 64 k-points) to 1.7 min (56 atoms, 32 k-points) on 16 vCPUs, summing to 86 min.", "PBEsol relaxation (28 atoms, 24 k-points, 5 steps): 43 s on 4 vCPUs (Intel Xeon).", "PBEsol single point with band energies (28 atoms, 24 k-points, bands at 57 k-points): 24 s on 16 vCPUs (Intel Xeon).", "PBEsol single point with band energies (28 atoms, 24 k-points, bands at 15 k-points): 16 s on 4 vCPUs (Intel Xeon).", "PBEsol DFPT permittivity and Born charges with their ground state (28 atoms, 24 k-points): 3.9 min on 16 vCPUs (AMD EPYC).", "phonopy, phonon spectrum and thermal properties from given force constants (28 atoms): 5 s on 4 vCPUs (AMD EPYC).", "phonopy, phonon dispersion from given force constants (28 atoms): 2 s on 4 vCPUs (AMD EPYC).", "Together these used 24 vCPU-hours."]}}